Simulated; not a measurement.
{"formula": "CaAu2AlSi", "space_group": "I-4m2", "property": "electric field gradients and quadrupole couplings", "method": {"name": "r²SCAN", "program": "dft", "known_error": "These runs use's own PAW data, which differ from the ground state's."}, "notes": ["The gradients are for atoms at rest. Vzz is the tensor's principal value of largest size. A coupling is the size of eQVzz/h, for the isotope's tabulated quadrupole moment Q (Stone, IAEA, INDC(NDS)-0833, 2021).", "Spin–orbit coupling is left out, which can move the gradients at and beside Au. In our tests it moved some heavy elements' by next to nothing, and Bi's in Bi₂Se₃ by over half."], "caution": "Some of these results are doubtful; see the notes after them.", "values": {"sites": {"Ca": {"Vzz_1e21_V_per_m2": 2.13, "asymmetry": 0.0, "isotope": "43Ca", "quadrupole_coupling_size_MHz": 2.11, "highest_NQR_line_MHz": 0.451}, "Au": {"Vzz_1e21_V_per_m2": 10.7, "asymmetry": 0.18, "Vzz_axis": "at right angles to c", "isotope": "197Au", "quadrupole_coupling_size_MHz": 142, "highest_NQR_line_MHz": 71.2}, "Al": {"Vzz_1e21_V_per_m2": -1.49, "asymmetry": 0.0, "isotope": "27Al", "quadrupole_coupling_size_MHz": 5.3, "highest_NQR_line_MHz": 1.59}, "Si": {"Vzz_1e21_V_per_m2": -1.13, "asymmetry": 0.0}}}, "structure": {"cell": {"a": 4.175, "c": 11.274}, "sites": [["Ca", "2a", 0, 0, 0], ["Au", "4e", 0, 0, 0.377], ["Al", "2c", 0, 0.5, 0.25], ["Si", "2d", 0, 0.5, 0.75]], "relaxed_in": "r²SCAN", "starting_structure": "a calculated one from the Open Quantum Materials Database"}, "ground_state": {"method": "r²SCAN", "program": "dft", "energy_above_hull_meV_per_atom": 69, "magnetic_order": "none"}, "notes_on_the_results": {"notes": ["By Löwdin's projections in the DFT code, Au's d orbitals hold 9.56 electrons, and dxy + dx²−y² − (dxz + dyz)/2 − dz² is +0.02, with z along the axis of Vzz. These counts move charge from anions to cations, so they compare only between sites with like neighbours, and to about 0.03 electron. A positive imbalance makes Vzz more positive, but uneven p orbitals, which aren't counted, often outweigh it.", "The gradient at Au is less sure than the known error says. Those of linear gold(I) were 11 to 38% too small, and those of square-planar gold(III) up to 1.9 mm/s off, most of all where the measured one is near zero.", "At Ca, Al and Si, a coarser mesh of k-points may change the gradient by up to a quarter, or by 0.04 × 10²¹ V/m² where it is small."]}, "run_times": {"this_property": ["r²SCAN single point with electric field gradients (5 atoms, 4,000 k-points): 90 s on 4 vCPUs (Intel Xeon).", "r²SCAN single point with electric field gradients on a coarser k-mesh as a check (5 atoms, 1,944 k-points): 25 s on 4 vCPUs (Intel Xeon).", "r²SCAN single point (5 atoms, 864 k-points): 14 s on 4 vCPUs (Intel Xeon).", "Together these used 8.6 vCPU-minutes."]}}